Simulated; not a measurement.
{"formula": "Ba2MnTaO6", "space_group": "I4/mmm", "property": "electric field gradients and quadrupole couplings", "method": {"name": "r²SCAN+U (U = 1.7 eV on Mn)", "program": "dft", "known_error": "In our tests on 74 crystals, none a known magnet or with a U, 83 quadrupole couplings lay typically 10% from the measured ones, but small ones can be far off, and in four salts with nearly degenerate d orbitals Fe's Mössbauer splittings were mostly 1.6 to 3 times too large."}, "notes": ["The gradients are for atoms at rest. Vzz is the tensor's principal value of largest size. A coupling is the size of eQVzz/h, for the isotope's tabulated quadrupole moment Q (Stone, IAEA, INDC(NDS)-0833, 2021). A site's number counts its element's sites in the structure's order.", "Spin–orbit coupling is left out, which can move the gradients at and beside Ta. In our tests it moved some heavy elements' by next to nothing, and Bi's in Bi₂Se₃ by over half.", "The gradients are those of the magnetic state, whose order, uneven filling of the orbitals or slight distortion can give a site a gradient or an asymmetry that the structure's symmetry forbids. Where it makes a site's atoms differ, the largest is given. An NQR line leaves out the hyperfine field of that order, which would split it.", "The remaining notes are on the crystal's structure and ground state.", "In our tests on oxides, the gap in r²SCAN with a U missed measured ones by 0.5 eV on average, and was about as often too wide as too narrow.", "r²SCAN+U can choose the wrong magnetic order, or give one to a crystal that really has none.", "With a U, an order of the d orbitals can distort a crystal far more than it really does."], "caution": "The crystal's structure or ground state is in some doubt; see the notes after the results.", "structure": {"cell": {"a": 5.591, "c": 8.615}, "sites": [["Ba", "4d", 0, 0.5, 0.25], ["Mn", "2a", 0, 0, 0], ["Ta", "2b", 0, 0, 0.5], ["O", "4e", 0, 0, 0.2711], ["O", "8h", 0.2462, 0.2462, 0]], "relaxed_in": "r²SCAN+U (U = 1.7 eV on Mn)", "starting_structure": "a calculated one from the Materials Project"}, "values": {"sites": {"Ba": {"Vzz_1e21_V_per_m2": 1.64, "asymmetry": 0.0, "isotope": "137Ba", "quadrupole_coupling_size_MHz": 9.38, "highest_NQR_line_MHz": 4.69}, "Mn": {"Vzz_1e21_V_per_m2": -1.87, "asymmetry": 0.01, "Vzz_axis": "along c", "isotope": "55Mn", "quadrupole_coupling_size_MHz": 14.9, "highest_NQR_line_MHz": 4.48}, "Ta": {"Vzz_1e21_V_per_m2": -22.0, "asymmetry": 0.0, "isotope": "181Ta", "quadrupole_coupling_size_MHz": 1685, "highest_NQR_line_MHz": 361}, "O1": {"Vzz_1e21_V_per_m2": 1.02, "asymmetry": 0.01, "isotope": "17O", "quadrupole_coupling_size_MHz": 0.633, "highest_NQR_line_MHz": 0.19}, "O2": {"Vzz_1e21_V_per_m2": 5.67, "asymmetry": 0.14, "isotope": "17O", "quadrupole_coupling_size_MHz": 3.51, "highest_NQR_line_MHz": 1.05}}}, "ground_state": {"method": "r²SCAN+U", "program": "dft", "energy_above_hull_meV_per_atom": 2, "magnetic_order": "antiferromagnetic"}, "notes_on_the_results": {"notes": ["By Löwdin's projections, Mn's d orbitals hold 5.01 electrons, and dxy + dx²−y² − (dxz + dyz)/2 − dz² is −0.41, with z along the axis of Vzz. These counts move charge from anions to cations, so they compare only between sites with like neighbours, and to about 0.03 electron. A positive imbalance makes Vzz more positive, but uneven p orbitals, which aren't counted, often outweigh it.", "The remaining notes are on the crystal's structure and ground state.", "The crystal's relaxation began in space group Fm-3m with 10 atoms in the primitive cell, and didn't keep that symmetry.", "In rougher runs, whose k-points may differ, another magnetic order lies only 1.8 meV per Mn above the one that is given, and has a gap in r²SCAN+U that is about 0.9 eV wider.", "The electrons with a U may settle in several states, and this is the lowest that a search found in this cell."]}, "run_times": {"this_property": ["r²SCAN+U single point with electric field gradients (20 atoms, 192 k-points, spin-polarised): 49 s on 16 vCPUs (Intel Xeon).", "r²SCAN+U single point (20 atoms, 192 k-points, spin-polarised): 62 s on 16 vCPUs (Intel Xeon).", "Together these used 30 vCPU-minutes."]}}